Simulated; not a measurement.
{"formula": "BaCu2Sb2", "space_group": "I4/mmm", "property": "Mössbauer parameters", "of": {"nucleus": "121Sb"}, "method": {"name": "r²SCAN", "program": "dft", "known_error": "In our tests its isomer shifts missed 16 measured ones by 0.5 mm/s on average, and its quadrupole couplings missed 83 measured ones of various elements, three of them Sb's, by 10% in the median."}, "notes": ["The parameters are for atoms at rest. Velocities are for the γ ray of 37.13 keV. The coupling is eQVzz, for the ground level's tabulated quadrupole moment Q of −543 mb (Stone, IAEA, INDC(NDS)-0833, 2021). A site's number counts its element's sites in the structure's order.", "The isomer shift is against InSb, from the density at the nucleus by a straight line that is fitted to the measured shifts of 16 sites. In our tests that line put InSb itself at +0.47 mm/s, and not at zero. How well it ranks similar crystals hasn't been tested.", "Spin–orbit coupling is left out, which can move the gradients at and beside Sb. In our tests it moved some heavy elements' by next to nothing, and Bi's in Bi₂Se₃ by over half."], "caution": "Some of these results are doubtful; see the notes after them.", "values": {"sites": {"Sb1": {"isomer_shift_mm_per_s": -1.09, "quadrupole_coupling_mm_per_s": 13.57, "Vzz_1e21_V_per_m2": -31.0, "asymmetry": 0, "Vzz_axis": "along c"}, "Sb2": {"isomer_shift_mm_per_s": 1.48, "quadrupole_coupling_mm_per_s": -0.91, "Vzz_1e21_V_per_m2": 2.08, "asymmetry": 0, "Vzz_axis": "along c (towards a neighbouring Cu)"}, "Sb3": {"isomer_shift_mm_per_s": 0.75, "quadrupole_coupling_mm_per_s": -12.56, "Vzz_1e21_V_per_m2": 28.6, "asymmetry": 0, "Vzz_axis": "along c (towards a neighbouring Sb)"}}, "mean_isomer_shift_mm_per_s": 0.38}, "structure": {"cell": {"a": 4.67, "c": 32.666}, "sites": [["Ba", "2a", 0, 0, 0], ["Ba", "4e", 0, 0, 0.3349], ["Cu", "4e", 0, 0, 0.2074], ["Cu", "8g", 0, 0.5, 0.0843], ["Sb", "4d", 0, 0.5, 0.25], ["Sb", "4e", 0, 0, 0.1259], ["Sb", "4e", 0, 0, 0.4549]], "relaxed_in": "r²SCAN", "starting_structure": "a calculated one from the Materials Cloud three-dimensional crystals database, as copied in the data set Massive Atomic Diversity"}, "ground_state": {"method": "r²SCAN", "program": "dft", "energy_above_hull_meV_per_atom": 9, "magnetic_order": "none"}, "notes_on_the_results": {"notes": ["At Sb2, a coarser mesh of k-points changes the quadrupole coupling by 0.12 mm/s.", "By Löwdin's projections, Sb1's valence shell holds 1.69 s and 3.59 p electrons, of which the p orbital along the axis of Vzz holds 1.40 electrons, and the two across it 1.10 each on average; Sb2's valence shell holds 1.58 s and 4.01 p electrons, of which the p orbital along the axis of Vzz holds 1.35 electrons, and the two across it 1.33 each on average; Sb3's valence shell holds 1.61 s and 3.80 p electrons, of which the p orbital along the axis of Vzz holds 1.04 electrons, and the two across it 1.38 each on average. These counts move charge from anions to cations, so they compare only between sites with like neighbours, and to about 0.03 electron. In our tests such counts followed large changes of a gradient, but not always those of about 10%. In a few test crystals an s electron was worth about −19 mm/s of shift, and a p electron +1.", "The remaining notes are on the crystal's structure and ground state.", "The crystal lies 9 meV per atom above another structure of this formula, one built by analogy with a form of BaNi₂As₂, in space group C2/m.", "Another structure of this formula, one from the Materials Project in space group P4/nmm, lies 6 meV per atom below the crystal."]}, "run_times": {"this_property": ["r²SCAN single point with electric field gradients (15 atoms, 512 k-points): 28 s on 16 vCPUs (AMD EPYC).", "r²SCAN single point with electric field gradients (15 atoms, 256 k-points): 42 s on 4 vCPUs (AMD EPYC).", "r²SCAN single point (15 atoms, 256 k-points): 70 s on 4 vCPUs (AMD EPYC).", "Together these used 15 vCPU-minutes."]}}